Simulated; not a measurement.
{"formula": "CuCdPu2O8", "space_group": "Cmmm", "property": "electric field gradients and quadrupole couplings", "method": {"name": "r²SCAN+U (U = 1 eV on Pu)", "program": "dft", "known_error": "In our tests on 74 crystals, none a known magnet or with a U, 83 quadrupole couplings lay typically 10% from the measured ones, but small ones can be far off, and in four salts with nearly degenerate d orbitals Fe's Mössbauer splittings were mostly 1.6 to 3 times too large."}, "notes": ["The gradients are for atoms at rest. Vzz is the tensor's principal value of largest size. A coupling is the size of eQVzz/h, for the isotope's tabulated quadrupole moment Q (Stone, IAEA, INDC(NDS)-0833, 2021). A site's number counts its element's sites in the structure's order.", "Spin–orbit coupling is left out, which can move the gradients at and beside Pu. In our tests it moved some heavy elements' by next to nothing, and Bi's in Bi₂Se₃ by over half.", "The gradients are those of the magnetic state, whose order, uneven filling of the orbitals or slight distortion can give a site a gradient or an asymmetry that the structure's symmetry forbids. Where it makes a site's atoms differ, the largest is given. An NQR line leaves out the hyperfine field of that order, which would split it.", "The remaining notes are on the crystal's structure and ground state.", "r²SCAN+U can choose the wrong magnetic order, or give one to a crystal that really has none."], "caution": "Some of these results are doubtful; see the notes after them.", "structure": {"cell": {"a": 6.659, "b": 6.62, "c": 7.061}, "sites": [["Cu", "2a", 0, 0, 0], ["Cd", "2d", 0, 0, 0.5], ["Pu", "4l", 0, 0.5, 0.2446], ["O", "4i", 0, 0.2914, 0], ["O", "4j", 0, 0.3145, 0.5], ["O", "8o", 0.2185, 0, 0.2366]], "relaxed_in": "r²SCAN+U (U = 1 eV on Pu)", "starting_structure": "a calculated one from the Alexandria database"}, "values": {"sites": {"Cu": {"Vzz_1e21_V_per_m2": 15.6, "asymmetry": 0.15, "Vzz_axis": "along b (towards a neighbouring O)", "isotope": "63Cu", "quadrupole_coupling_size_MHz": 82.8, "highest_NQR_line_MHz": 41.5}, "Cd": {"Vzz_1e21_V_per_m2": -19.6, "asymmetry": 0.24}, "Pu": {"Vzz_1e21_V_per_m2": null}, "O1": {"Vzz_1e21_V_per_m2": -6.81, "asymmetry": 0.91, "isotope": "17O", "quadrupole_coupling_size_MHz": 4.21, "highest_NQR_line_MHz": 1.13}, "O2": {"Vzz_1e21_V_per_m2": -5.65, "asymmetry": 0.46, "isotope": "17O", "quadrupole_coupling_size_MHz": 3.5, "highest_NQR_line_MHz": 1.01}, "O3": {"Vzz_1e21_V_per_m2": 5.51, "asymmetry": 0.48, "isotope": "17O", "quadrupole_coupling_size_MHz": 3.41, "highest_NQR_line_MHz": 0.983}}}, "ground_state": {"method": "r²SCAN+U", "program": "dft", "energy_above_hull_meV_per_atom": 150, "magnetic_order": "antiferromagnetic"}, "notes_on_the_results": {"notes": ["In 10²¹ V/m², Vzz comes out as −87.1 (asymmetry 0.48) at Pu. That isn't given as a value, since the f shell may be partly filled, and this calculation can't be relied on for which of its orbitals are filled.", "By Löwdin's projections, Cu's d orbitals hold 9.26 electrons, and dxy + dx²−y² − (dxz + dyz)/2 − dz² is +0.61, with z along the axis of Vzz. These counts move charge from anions to cations, so they compare only between sites with like neighbours, and to about 0.03 electron. A positive imbalance makes Vzz more positive, but uneven p orbitals, which aren't counted, often outweigh it.", "Where the asymmetry is near 1, Vzz's sign and axis say little.", "The remaining notes are on the crystal's structure and ground state.", "The ground state's moments on plutonium are the spins alone, without the orbital moments that spin–orbit coupling brings. The real moments on plutonium, and their order, may be quite different, or they may vanish.", "An order of the f orbitals strains the crystal by up to 0.7% and shifts atoms by up to 0.08 Å, which is averaged out in the structure that is given.", "The electrons with a U may settle in several states, and this is the lowest that a search found in this cell.", "The crystal has moments on Cu, which has no U, and in our tests on such compounds the gap in r²SCAN+U was typically a third of HSE06's."]}, "run_times": {"this_property": ["r²SCAN+U single point with electric field gradients (24 atoms, 128 k-points, spin-polarised): 83 s on 16 vCPUs (Intel Xeon).", "r²SCAN+U single point (24 atoms, 128 k-points, spin-polarised): 62 s on 16 vCPUs (Intel Xeon).", "Together these used 39 vCPU-minutes."]}}